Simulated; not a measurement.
{"title": "Selective deposition: a molecule's loss from a full layer of hexyne [3-hexyne] on amorphous MoO₃ with 4.1 OH per nm² (a model of molybdenum's native oxide), by H₂O [water]", "notation": "A star marks what is bound to the surface. Where an atom or a bond is called the face's, it may be the layer's.", "scope": "Only a few sorts of loss were searched, and “the by-product” is whatever leaves the layer. No other isomer of what leaves was searched.", "series": [{"series": "Selective deposition: a molecule's loss from a layer of hexyne [3-hexyne] on each surface, by H₂O [water]", "what_changes": "the surface"}, {"series": "Selective deposition: a molecule's loss from a layer of each inhibitor on amorphous MoO₃ with 4.1 OH per nm² (a model of molybdenum's native oxide), by H₂O [water]", "what_changes": "the inhibitor"}, {"series": "Selective deposition: a molecule's loss from a layer of hexyne [3-hexyne] on amorphous MoO₃ with 4.1 OH per nm² (a model of molybdenum's native oxide), by each co-reactant", "what_changes": "the co-reactant"}], "method": {"slab": "The slab is a free film of fixed area, which a learned potential quenched from the melt, gave three split water molecules on top, and annealed. r²SCAN+rVV10 then relaxed it, and found no lower form in three anneals of 2 ps from 600 K. Its lower part is held, and its back is bare. It carries a layer of C₆H₁₁ from hexyne, held by C–O bonds, in place of some of the face's H (hexyne + H* → C₆H₁₁*), with 4 in the cell, or 2.7 per nm². Learned potentials proposed that packing, and it's full by our own criterion. For each sort of loss up to three molecules were tried, from the half that the potential finds better held (or the nearest pairs, for a disulfide), and the easiest is given. A weaker one may go sooner, and the last ones later. For this record DFT relaxed all but the 43 held atoms of the slab's 169 (Mo₂₄C₂₄H₄₆O₇₅), in a periodic cell of 13.00 by 13.00 Å at 120° (1.46 nm²) that is 32.5 Å high.", "dft": "Plane-wave PAW DFT, with a cutoff of 540 eV (around which the plane waves fade out), the Γ point alone, Gaussian smearing of 0.01 eV and a dipole correction. Each gas is one molecule in a box, at the same cutoff. Structures were converged on r²SCAN+rVV10's own forces, to 0.03 eV/Å unless a doubt says otherwise, by our optimiser, in which a learned potential only chooses the next point. Each energy is then a single point with a search for lower electronic states, magnetic ones included. The values in HSE06-D3(BJ), optB88-vdW and rev-vdW-DF2 are such single points on r²SCAN+rVV10's structures, and not those methods' own minima or saddles. ωB97M-V was run only where r²SCAN+rVV10 gives the slab a gap of over 1.2 eV in all the states concerned.", "search_for_poses": "The bound state is the lowest unreacted one that the searches for reactions met, so only places near the reacting sites were tried.", "search_for_reactions": "The sorts of reaction were chosen by rule, from the molecule's groups and the face's sites. Each was searched with the potential PET-MAD (PET-MAD-S 1.6, learned from r²SCAN without spin), with D3(BJ) added, from many docked starts at a few sites of each kind, by climbing from half-made bonds and by driving them. DFT followed the likeliest paths of the likeliest sorts, going by their tops and by how firmly their products are held. A product is its own path's, where one was joined, and a lower one may lie at another site. A saddle has a negative curvature in DFT, and was followed down on both sides. No barrier was searched for between the gas, the bound state and a path's own start. A lower path, or another reaction altogether, may exist.", "warnings": "The optimiser's points go through the program's interface for dynamics, which can warn of a trajectory's energy whenever the search jumps to an unrelated structure. A real change of electronic state at a given structure shows against its single point, and is then listed as a doubt.", "states": "All of these are r²SCAN+rVV10's, unless a key names another method. An atom's number is its place in the cell, and a bonded neighbour is any atom within about 1.3 times the sum of the covalent radii, which at a saddle can be a mere contact. Energies count from the surface before the step, with any arriving gas far away. An imaginary wavenumber is from DFT's curvature along a direction that the optimiser's model gave, so its size is a lower limit. A slab's gap and edges are those of the whole thin slab at its k-points, surface states and underside included, so they aren't the material's own. Where a molecule has no bound empty level, its LUMO is a state of its box. The dipole is the whole cell's, and is positive where its positive end is on top. Lists of vibrations hold the other atoms still, and so can give a smaller imaginary one. Positions are those of the molecule and the atoms that hold it, with the vacuum along +z."}, "known_errors": ["This method's transition states missed our check against measurements: r²SCAN+rVV10 put 18 of 19, mostly of small molecules on silicon and metals, lower against the gas than experiments do, and was off by 0.38 eV on average (76% of their mean size, or 3.7 decades in a rate at 250 °C), and rev-vdW-DF2 by 0.30 eV (59%). A second check judged r²SCAN+rVV10's mean errors by pass marks that we fixed beforehand. Its measurements are mostly of small molecules, and its desorptions mostly of weakly bound ones, near 200 K. The 55 free-energy barriers to desorption from metals were 22% off, mostly too high, which passes, but is no better than guessing one value for all (rev-vdW-DF2 was 30% off, mostly too low, and misses). Without Au and Ag r²SCAN+rVV10's error is 32%, which would miss. The 31 on bare oxides and graphite were 18% off, which passes (rev-vdW-DF2 was 29% off, and misses). The 20 prefactors of desorption were 1.5 decades off, mostly too high, which only just passes, but is no better than guessing one value for all. The 16 free-energy barriers to a first reaction on metals were 26% off, mostly too low, which misses (rev-vdW-DF2 was 26% off, mostly too low, and misses). The 14 free-energy barriers to a layer's decomposition on metals were 51% off, mostly too high, which misses, and is no better than guessing one value for all (rev-vdW-DF2 was 50% off, and misses). The worst was four times too high, in a perfect layer that left its fragments no free site, and 3 more layers gave no value. The 10 chances that a precursor reacts at a collision were 4.2 decades off, too high in 8, which misses, and is no better than guessing one value for all (rev-vdW-DF2 was 4.0 decades off, too high in 8, and misses). About half of those references are our estimates from the dose that saturates a face, whereas the calculation is for its best site. The 12 chances that H₂ or CH₄ reacts at a collision with a metal were 1.6 decades off, too high in 12, which passes (rev-vdW-DF2 was 1.0 decades off, too high in 10, and passes). The 43 full layers' densities were 27% off, which misses. On metals the outcome was right for 42 of 43 molecules that react on heating, and 18 of 27 that leave whole, which misses. Another 5 of its slowest cases hadn't ended. No rate was checked for a precursor of Mo, Ru or Hf, on a native oxide, or for any precursor on a layer.", "Outside the rates, energies are electronic ones, extrapolated to no smearing, with no zero-point, thermal or entropy terms and no spin–orbit coupling. They hold for this slab and coverage, and the slab's size wasn't varied for this case.", "The layer is one small, perfect patch, and its neighbours' rearranging adds noise to every energy. A molecule beside a gap, a step or an earlier loss may go much sooner. One that has made further bonds to the face or to its neighbours, which this layer leaves out, may go much later.", "These are calculated steps on ideal slabs, and no forecast of whether or where a film grows, even where the methods agree. A rule that we built on such steps called 22 of 50 published cases of selective deposition rightly (44%), where always saying “no selectivity” gets 25."], "doubts": ["This is one patch of 1.5 nm² of one glass, whose sites differ from each other and from other patches'. It has a hollow about 5 Å deep. All of its Mo is Mo(VI), where a real native oxide has lower oxides and the metal beneath it, which can take or give electrons.", "The C₆H₁₂O that leaves is the enol. The ketone wasn't searched, and may leave sooner.", "Some of these results are doubtful; see the notes after them."], "binding": {"value": {"quantity": "adsorption energy, which is negative where it binds. With its sign turned it's the barrier to desorption, if none lies in the way of adsorption", "eV": {"r²SCAN+rVV10": -0.97, "HSE06-D3(BJ)": -0.75, "optB88-vdW": -0.91, "rev-vdW-DF2": -0.81}, "agreement": "The slab's 4 methods with dispersion agree on the sign, and span 0.22 eV, or 23% of r²SCAN+rVV10's value."}, "held_by": "1 bond between its O and the face's Mo and 2 hydrogen bonds between its H and the face's O", "shortest_distances_Å": {"its O to the face's Mo": 2.33, "its H to the face's O": 1.82}, "states": {"the surface alone": {"bonded_neighbours_Å": {"Mo25": "O15 1.68, O83 1.81, O54 1.82, O12 1.83, O11 2.33", "O56": "H98 1.00, Mo73 1.84"}, "bader_charges_e": {"Mo25": 2.78, "O56": -1.06}, "gap_eV": {"r²SCAN+rVV10": 1.07, "HSE06-D3(BJ)": 1.62}, "band_edges_from_the_vacuum_eV": {"r²SCAN+rVV10": {"highest_filled": -5.37, "lowest_empty": -4.3}, "HSE06-D3(BJ)": {"highest_filled": -5.81, "lowest_empty": -4.19}}, "dipole_e_Å": 1.55}, "the free molecule": {"bonded_neighbours_Å": {"O170": "H171 0.96, H172 0.96", "H171": "O170 0.96"}, "bader_charges_e": {"O170": -1.13, "H171": 0.57}, "homo_lumo_gap_eV": {"r²SCAN+rVV10": 7.22, "HSE06-D3(BJ)": 7.97}}, "the bound molecule": {"bonded_neighbours_Å": {"Mo25": "O15 1.68, O54 1.83, O83 1.83, O12 1.87, O170 2.33, O11 2.40", "O56": "H98 0.99, Mo73 1.89", "O170": "H172 0.97, H171 0.98, Mo25 2.33", "H171": "O170 0.98"}, "bader_charges_e": {"Mo25": 2.81, "O56": -1.12, "O170": -1.22, "H171": 0.65, "sum over the atoms from the gas": 0.05}, "gap_eV": {"r²SCAN+rVV10": 1.15, "HSE06-D3(BJ)": 1.71}, "dipole_e_Å": 1.61}}, "vibrations": {"method": "r²SCAN+rVV10, harmonic, with imaginary wavenumbers written as negative", "moving_atoms": "H3O3", "zero_point_energy_less_the_reactants_eV": 0.12, "wavenumbers_per_cm": [3714, 3403, 3176, 1591, 996, 822, 801, 697, 638, 588, 418, 306, 290, 288, 269, 222, 205, 179]}, "positions_Å": "O11 6.03 2.48 12.07; O12 6.21 2.94 14.72; O15 6.47 0.16 15.38; Mo25 6.36 1.20 14.06; O54 7.41 0.42 12.78; O56 9.80 -0.74 15.31; Mo73 11.45 -0.94 16.19; O83 4.61 0.86 13.63; H98 9.35 -1.56 14.98; O170 8.49 1.69 14.89; H171 9.06 0.89 14.96; H172 9.02 2.41 14.52"}, "notes_on_the_binding": ["HSE06-D3(BJ)'s values are less sure, since the program warned of the surface alone and the bound molecule (dispersion reference change)."], "reactions": [{"sort": "the group's replacement by the co-reactant", "equation": "C₆H₁₁O* + H₂O → C₆H₁₂O + OH*", "reacting_bonds": {"where_the_path's_search_began": "at a Mo atom bonded to six O, for the first molecule that was tried", "bonds_to_form": ["H171–O97", "O170–Mo73"], "bonds_to_break": ["O170–H171"], "bonds_free_to_break_or_stay": ["O97–Mo73"]}, "outcome": "One saddle was found on the path.", "doubts": ["Some of these results are doubtful; see the notes after them."], "reference": "Its energies count from another form of the surface, 0.08 eV below the prepared one in r²SCAN+rVV10, unlike the binding's. A barrier from the bound molecule, and the rates, take each state from its own form of the surface, and the plain difference of the two states' energies is 0.08 eV smaller.", "values": [{"quantity": "barrier, from the bound molecule to the highest saddle", "eV": {"r²SCAN+rVV10": 1.77, "HSE06-D3(BJ)": 1.8, "optB88-vdW": 1.75, "rev-vdW-DF2": 1.67}, "agreement": "The slab's 4 methods with dispersion span 0.13 eV, or 7% of r²SCAN+rVV10's value."}, {"quantity": "energy of the highest saddle, from the reactants apart", "eV": {"r²SCAN+rVV10": 0.8, "HSE06-D3(BJ)": 1.05, "optB88-vdW": 0.84, "rev-vdW-DF2": 0.86}, "agreement": "The slab's 4 methods with dispersion agree on the sign, and span 0.25 eV, or 31% of r²SCAN+rVV10's value."}, {"quantity": "reaction energy with all the products on the surface, from the reactants apart", "eV": {"r²SCAN+rVV10": -0.12, "HSE06-D3(BJ)": -0.14, "optB88-vdW": -0.11, "rev-vdW-DF2": -0.12}, "agreement": "The slab's 4 methods with dispersion agree on the sign, and span 0.03 eV, or 25% of r²SCAN+rVV10's value."}, {"quantity": "reaction energy with the by-product in the gas, from the reactants apart", "eV": {"r²SCAN+rVV10": 0.58, "HSE06-D3(BJ)": 0.57, "optB88-vdW": 0.78, "rev-vdW-DF2": 0.54}, "agreement": "The slab's 4 methods with dispersion agree on the sign, and span 0.24 eV, or 41% of r²SCAN+rVV10's value."}, {"quantity": "desorption energy of the by-product, which includes the surface's relaxation afterwards, with no barrier searched for", "eV": {"r²SCAN+rVV10": 0.7, "HSE06-D3(BJ)": 0.72, "optB88-vdW": 0.89, "rev-vdW-DF2": 0.66}, "agreement": "The slab's 4 methods with dispersion agree on the sign, and span 0.23 eV, or 33% of r²SCAN+rVV10's value."}], "notes": ["The search met a form of the surface 0.08 eV below the one that it began from, and energies count from the lower. A state that doesn't share that form may be too high by about as much.", "Where two minima follow each other on the path, the saddle between them wasn't located. They can differ in conformation or in bonding.", "HSE06-D3(BJ)'s values are less sure, since the program warned of the surface before the step, the saddle, the path's end, the adsorbed complex and the surface after the step (dispersion reference change)."], "states": [{"state": "the path's start", "is": "a minimum", "energy_eV": -0.26, "lengths_Å": {"H171–O97": 2.85, "O170–Mo73": 3.76, "O170–H171": 0.97, "O97–Mo73": 1.84}}, {"state": "the saddle", "is": "a saddle", "energy_eV": 0.8, "lengths_Å": {"H171–O97": 1.15, "O170–Mo73": 2.09, "O170–H171": 1.24, "O97–Mo73": 2.14}, "angles_deg": {"O170–H171–O97": 131, "Mo73–O97–H171": 83, "H171–O170–Mo73": 84, "O97–Mo73–O170": 62}, "imaginary_wavenumber_per_cm": 855, "bonded_neighbours_Å": {"Mo73": "O38 1.67, O56 1.84, O170 2.09, O62 2.09, O7 2.11, O97 2.14, O19 2.21", "O97": "H171 1.15, C139 1.39, Mo73 2.14", "O170": "H172 0.97, H171 1.24, Mo73 2.09", "H171": "O97 1.15, O170 1.24"}, "bader_charges_e": {"Mo73": 2.82, "O97": -1.17, "O170": -1.15, "H171": 0.65}, "gap_eV": {"r²SCAN+rVV10": 1.01, "HSE06-D3(BJ)": 1.6}, "dipole_e_Å": 1.43}, {"state": "intermediate 1", "is": "a minimum", "energy_eV": 0.57, "lengths_Å": {"H171–O97": 0.98, "O170–Mo73": 1.95, "O170–H171": 1.84, "O97–Mo73": 2.26}}, {"state": "the path's end", "is": "a minimum", "energy_eV": -0.12, "lengths_Å": {"H171–O97": 0.97, "O170–Mo73": 1.88, "O170–H171": 1.85, "O97–Mo73": 3.87}, "bonded_neighbours_Å": {"Mo73": "O38 1.68, O56 1.82, O170 1.88, O7 2.03, O19 2.11, O62 2.13", "O97": "H171 0.97, C139 1.37", "O170": "H172 0.98, Mo73 1.88", "H171": "O97 0.97"}, "bader_charges_e": {"Mo73": 2.87, "O97": -1.19, "O170": -1.11, "H171": 0.61}, "gap_eV": {"r²SCAN+rVV10": 0.03, "HSE06-D3(BJ)": 0.62}, "dipole_e_Å": 1.09}, {"state": "the surface after the step", "is": "a minimum", "lengths_Å": {"O170–Mo73": 1.85}, "bonded_neighbours_Å": {"Mo73": "O38 1.68, O56 1.82, O170 1.85, O7 2.02, O19 2.14, O62 2.14", "O170": "H172 0.98, Mo73 1.85"}, "bader_charges_e": {"Mo73": 2.87, "O170": -1.07}, "gap_eV": {"r²SCAN+rVV10": 0.92, "HSE06-D3(BJ)": 1.52}, "band_edges_from_the_vacuum_eV": {"r²SCAN+rVV10": {"highest_filled": -5.75, "lowest_empty": -4.82}, "HSE06-D3(BJ)": {"highest_filled": -6.2, "lowest_empty": -4.68}}, "dipole_e_Å": 1.2}, {"state": "the leaving gas", "is": "a molecule of C₆H₁₂O", "lengths_Å": {"H171–O97": 0.96}, "bonded_neighbours_Å": {"O97": "H171 0.96, C139 1.37", "H171": "O97 0.96"}, "bader_charges_e": {"O97": -1.15, "H171": 0.57}, "homo_lumo_gap_eV": {"r²SCAN+rVV10": 5.0, "HSE06-D3(BJ)": 5.31}}], "vibrations_at_its_top": {"method": "r²SCAN+rVV10, harmonic, with imaginary wavenumbers written as negative", "moving_atoms": "C6H13MoO2", "zero_point_energy_less_the_reactants_eV": 0.0, "wavenumbers_per_cm": [3756, 3120, 3118, 3098, 3098, 3092, 3085, 3057, 3029, 3019, 3017, 3014, 1882, 1701, 1499, 1496, 1492, 1489, 1478, 1463, 1401, 1394, 1378, 1337, 1313, 1297, 1279, 1258, 1194, 1142, 1094, 1080, 1073, 1037, 994, 932, 903, 847, 824, 813, 780, 686, 624, 552, 528, 507, 467, 428, 407, 337, 318, 309, 255, 238, 215, 206, 164, 142, 129, 119, 102, 98, 75, 64, 42, -858]}, "positions_Å": {"the saddle": "O7 6.86 10.68 16.62; O19 5.77 9.41 14.67; O38 4.79 9.15 17.20; O56 3.44 10.31 15.04; O62 5.37 12.14 15.05; Mo73 4.78 10.55 16.28; O97 5.03 12.08 17.76; H136 6.30 14.11 18.21; C137 4.57 10.60 20.32; C138 5.93 11.00 19.74; C139 5.87 12.20 18.86; C140 6.49 13.38 18.99; C141 7.37 13.81 20.12; C142 6.75 14.96 20.92; H143 4.66 9.68 20.90; H144 3.84 10.42 19.54; H145 4.18 11.37 20.98; H146 6.32 10.17 19.14; H147 6.64 11.18 20.54; H148 7.60 12.98 20.78; H149 8.31 14.15 19.69; H150 7.46 15.35 21.65; H151 5.86 14.62 21.45; H152 6.45 15.78 20.26; O170 3.08 11.31 17.22; H171 3.88 12.05 17.79; H172 2.38 11.57 16.61", "the surface after the step": "O7 6.84 10.66 16.63; O19 5.71 9.38 14.62; O38 4.76 9.05 17.18; O56 3.32 10.38 15.29; O62 5.39 12.11 15.02; Mo73 4.86 10.45 16.27; O170 4.34 11.71 17.52; H172 4.08 12.62 17.31"}, "notes_on_the_results": {"doubts": ["The path's start lies 0.62 eV above the adsorbed complex. No path up to it was converged, so a higher saddle may lie there."]}}, {"sort": "the group's removal with the co-reactant", "equation": "C₆H₁₁* + H₂O → C₆H₁₂O + H*", "outcome": "DFT joined no sound path from the reactants to the product. A further search near the proposed top found a saddle.", "doubts": ["Some of these results are doubtful; see the notes after them."], "values": [{"quantity": "barrier, from the bound molecule to the highest saddle", "eV": {"r²SCAN+rVV10": 1.91, "HSE06-D3(BJ)": 1.77, "optB88-vdW": 1.79, "rev-vdW-DF2": 1.84}, "agreement": "The slab's 4 methods with dispersion span 0.14 eV, or 7% of r²SCAN+rVV10's value."}, {"quantity": "energy of the highest saddle, from the reactants apart", "eV": {"r²SCAN+rVV10": 0.94, "HSE06-D3(BJ)": 1.02, "optB88-vdW": 0.88, "rev-vdW-DF2": 1.03}, "agreement": "The slab's 4 methods with dispersion agree on the sign, and span 0.15 eV, or 16% of r²SCAN+rVV10's value."}, {"quantity": "reaction energy with the by-product in the gas, from the reactants apart", "eV": {"r²SCAN+rVV10": 0.58, "HSE06-D3(BJ)": 0.57, "optB88-vdW": 0.8, "rev-vdW-DF2": 0.58}, "agreement": "The slab's 4 methods with dispersion agree on the sign, and span 0.23 eV, or 40% of r²SCAN+rVV10's value."}], "notes": ["HSE06-D3(BJ)'s values are less sure, since the program warned of the surface before the step, the adsorbed complex, the surface after the step and the saddle (dispersion reference change)."], "states": [{"state": "the saddle", "lengths_Å": {"C105–O170": 2.87, "H171–O14": 1.92, "O170–H171": 0.97, "C105–O14": 2.65}, "imaginary_wavenumber_per_cm": 42, "bonded_neighbours_Å": {"O14": "Mo17 1.71", "C105": "C106 1.27, C104 1.41", "O170": "H172 0.97, H171 0.97", "H171": "O170 0.97"}, "bader_charges_e": {"O14": -0.87, "C105": -0.39, "O170": -1.19, "H171": 0.59}, "gap_eV": {"r²SCAN+rVV10": 1.06, "HSE06-D3(BJ)": 1.62}, "dipole_e_Å": 1.5}, {"state": "the surface after the step", "is": "a minimum", "lengths_Å": {"H171–O97": 0.98}, "bonded_neighbours_Å": {"O97": "H171 0.98, Mo73 1.85", "H171": "O97 0.98"}, "bader_charges_e": {"O97": -1.07, "H171": 0.64}, "gap_eV": {"r²SCAN+rVV10": 0.9, "HSE06-D3(BJ)": 1.54}, "band_edges_from_the_vacuum_eV": {"r²SCAN+rVV10": {"highest_filled": -5.67, "lowest_empty": -4.77}, "HSE06-D3(BJ)": {"highest_filled": -6.14, "lowest_empty": -4.6}}, "dipole_e_Å": 1.23}], "notes_on_the_results": {"doubts": ["Its top has no imaginary vibration among the atoms that were moved, so it's very flat, or needs more of the face to move.", "Its saddle is that of one stage of the reaction, and wasn't joined to the reactants and the product, so a higher one may lie on the way."]}}], "rates": {"about": "Rates are by transition-state theory, from each named method's energies on r²SCAN+rVV10's structures, with a value for each temperature. The spread is the range of the methods' logarithms. rev-vdW-DF2 and optB88-vdW are close kin, so their agreement shows little. Gases are ideal, with their translation, rigid rotation, symmetry number and spin. Calculated vibrations are r²SCAN+rVV10's harmonic ones, of the whole molecule and of the surface's light atoms that it engages. A small imaginary one counts as real, and any under 50 cm⁻¹ is raised to that. Estimated vibrations come from a rule of ours, which turns a gas's rigid motions into soft vibrations and is fitted to calculated ones, so their prefactors are only typical ones. On 919 calculated states, most of them outside that fit, it misses the free energy's thermal part by 12% on average (about 13-fold in a rate at 280 °C), and by far more with bulky ligands, so it's shifted to match a like calculated state where there is one. Every site is taken to cover 0.2 nm², to match the calculated one, to ignore its neighbours and to trap each molecule that strikes it while it's empty. Desorption follows from that by detailed balance. “At once” marks a constant over kT/h, about 10¹³ s⁻¹, where this theory fails and no spread is given. A reaction's rate is how fast an unreacted site is converted for good, if that were its only reaction. A layer's group that leaves as a molecule counts as lost only once it's in the gas. The rate includes the wait for a molecule, so it can't exceed the collisions, and methods that all reach that limit may still differ on the barrier. Tunnelling, other conformers and a weakly bound molecule's free gliding are left out, so the spread isn't the whole error. These are single steps on an ideal face, and not rates of growth.", "celsius": [150, 250, 350, 450], "gas_pressure_Pa": 10, "log10_collisions_with_a_site_per_second": [4.8, 4.7, 4.7, 4.7], "the_whole_molecule": {"vibrations": "calculated", "entropy_of_adsorption_J_per_mol_K_at_250_C_and_1_bar": -154, "desorption": {"log10_prefactor_per_second_at_250_C": 16.5, "arrhenius_activation_energy_eV_at_250_C": {"r²SCAN+rVV10": 0.86, "rev-vdW-DF2": 0.7, "optB88-vdW": 0.8, "HSE06-D3(BJ)": 0.64}, "log10_rate_constant_per_second": {"r²SCAN+rVV10": [6.3, 8.3, 9.6, 10.5], "rev-vdW-DF2": [8.2, 9.8, 10.9, 11.6], "optB88-vdW": [7.1, 8.9, 10.1, 11.0], "HSE06-D3(BJ)": [8.9, 10.4, 11.4, 12.1], "spread": [2.6, 2.1, 1.8, 1.6]}}, "log10_share_of_sites_taken_if_it_did_not_react": {"r²SCAN+rVV10": [-1.6, -3.6, -4.9, -5.9], "rev-vdW-DF2": [-3.4, -5.1, -6.2, -7.0], "optB88-vdW": [-2.3, -4.1, -5.4, -6.3], "HSE06-D3(BJ)": [-4.2, -5.7, -6.7, -7.4], "spread": [2.6, 2.1, 1.8, 1.5]}}, "reactions": [{"equation": "C₆H₁₁O* + H₂O → C₆H₁₂O + OH*", "vibrations": "calculated", "over_its_transition_state_from_the_bound_molecule": {"log10_prefactor_per_second_at_250_C": 13.2, "arrhenius_activation_energy_eV_at_250_C": {"r²SCAN+rVV10": 1.67, "rev-vdW-DF2": 1.57, "optB88-vdW": 1.65, "HSE06-D3(BJ)": 1.69}, "log10_rate_constant_per_second": {"r²SCAN+rVV10": [-6.7, -2.9, -0.3, 1.6], "rev-vdW-DF2": [-5.4, -1.9, 0.6, 2.3], "optB88-vdW": [-6.4, -2.6, -0.1, 1.8], "HSE06-D3(BJ)": [-7.0, -3.1, -0.5, 1.4], "spread": [1.6, 1.2, 1.1, 0.9]}}, "log10_reverse_rate_constant_per_second": {"r²SCAN+rVV10": [1.4, 3.3, 4.6, 5.5], "rev-vdW-DF2": [0.8, 2.8, 4.2, 5.2], "optB88-vdW": [1.1, 3.1, 4.4, 5.4], "HSE06-D3(BJ)": [-1.8, 0.8, 2.5, 3.7], "spread": [3.2, 2.5, 2.1, 1.8]}, "desorption_of_its_by_product": {"log10_prefactor_per_second_at_250_C": 17.3, "arrhenius_activation_energy_eV_at_250_C": {"r²SCAN+rVV10": 0.6, "rev-vdW-DF2": 0.56, "optB88-vdW": 0.79, "HSE06-D3(BJ)": 0.61}, "log10_rate_constant_per_second": {"r²SCAN+rVV10": [10.1, 11.5, 12.4, 13.1], "rev-vdW-DF2": [10.6, 11.9, 12.8, "at once"], "optB88-vdW": [7.9, 9.7, 10.9, 11.8], "HSE06-D3(BJ)": [10.0, 11.4, 12.3, 13.0], "spread": [2.7, 2.2, 1.9, null]}}, "log10_chance_that_a_colliding_molecule_reacts_before_it_leaves": {"r²SCAN+rVV10": [-13.0, -11.2, -9.9, -9.0], "rev-vdW-DF2": [-13.6, -11.7, -10.3, -9.3], "optB88-vdW": [-13.4, -11.5, -10.2, -9.2], "HSE06-D3(BJ)": [-15.9, -13.5, -11.9, -10.7], "spread": [2.9, 2.3, 2.0, 1.7]}, "log10_rate_per_site_per_second_if_it_were_the_only_reaction": {"r²SCAN+rVV10": [-8.2, -6.4, -5.2, -4.3], "rev-vdW-DF2": [-8.9, -6.9, -5.6, -4.7], "optB88-vdW": [-8.7, -6.8, -5.5, -4.5], "HSE06-D3(BJ)": [-11.1, -8.8, -7.2, -6.0], "spread": [2.9, 2.4, 2.0, 1.7]}}, {"equation": "C₆H₁₁* + H₂O → C₆H₁₂O + H*", "vibrations": "calculated and estimated", "over_its_transition_state_from_the_bound_molecule": {"log10_prefactor_per_second_at_250_C": 13.2, "log10_rate_constant_per_second": {"r²SCAN+rVV10": [-8.9, -4.7, -1.8, 0.3], "rev-vdW-DF2": [-8.1, -4.1, -1.3, 0.7], "optB88-vdW": [-7.5, -3.5, -0.8, 1.1], "HSE06-D3(BJ)": [-7.2, -3.3, -0.7, 1.3], "spread": [1.7, 1.4, 1.1, 1.0]}}, "log10_rate_per_site_per_second_if_it_were_the_only_reaction": {"r²SCAN+rVV10": [-10.5, -8.2, -6.7, -5.6], "rev-vdW-DF2": [-11.5, -9.1, -7.5, -6.2], "optB88-vdW": [-9.7, -7.7, -6.2, -5.2], "HSE06-D3(BJ)": [-11.4, -9.0, -7.3, -6.1], "spread": [1.8, 1.4, 1.3, 1.0]}}]}, "notes_on_the_results": {"doubts": ["The layer is crowded, in that its weakest molecule gains 0.3 eV less than a lone one in r²SCAN+rVV10. Any one molecule's loss can relieve that, so a fast loss may only thin the layer.", "D3's coefficients for Mo switch near these structures, by a step of about 0.18 eV for each such atom, so HSE06-D3(BJ)'s values are less sure."]}, "run_times": ["r²SCAN+rVV10 relaxation, with the learned potential PET-MAD choosing the steps, 10 runs (153 to 172 atoms): 78 to 704 s each on 16 vCPUs (AMD EPYC, Intel Xeon).", "r²SCAN+rVV10 single point, with a search for lower electronic states, 15 runs (153 to 172 atoms): 207 to 1,347 s each on 16 vCPUs (AMD EPYC, Intel Xeon).", "r²SCAN+rVV10 relaxation of a molecule in the DFT code, with the learned potential PET-MAD choosing the steps, 3 runs (3 to 19 atoms): 14 to 67 s each on 8 vCPUs (AMD EPYC, Intel Xeon).", "r²SCAN+rVV10 single point of a molecule in the DFT code, with a search for lower electronic states, 3 runs (3 to 19 atoms): 15 to 131 s each on 8 vCPUs (AMD EPYC, Intel Xeon).", "search for the step's paths with the learned potential PET-MAD and D3(BJ), 2 runs (172 atoms): 6,302 to 7,128 s each on 32 vCPUs (AMD EPYC).", "r²SCAN+rVV10 search for saddles and their ends in the DFT code, with the learned potential PET-MAD choosing the steps, 2 runs (172 atoms): 9,660 to 12,330 s each on 16 vCPUs (AMD EPYC, Intel Xeon).", "anneals by molecular dynamics, and relaxations with a learned potential, and not DFT, 2 runs (153 atoms): 69 to 84 s each on one shared H100.", "rev-vdW-DF2 single point of a molecule in the DFT code, with a search for lower electronic states, 3 runs (3 to 19 atoms): 9 to 95 s each on 8 vCPUs (AMD EPYC, Intel Xeon).", "optB88-vdW single point of a molecule in the DFT code, with a search for lower electronic states, 3 runs (3 to 19 atoms): 16 to 88 s each on 8 vCPUs (AMD EPYC, Intel Xeon).", "HSE06-D3(BJ) single point of a molecule in the DFT code, with a search for lower electronic states (3 atoms): 10 s on 8 vCPUs (AMD EPYC).", "HSE06-D3(BJ) single point of a molecule in the DFT code, with a search for lower electronic states, 2 runs (19 atoms): 31 to 88 s each on 16 vCPUs (AMD EPYC, Intel Xeon).", "rev-vdW-DF2 single point, with a search for lower electronic states, 5 runs (153 to 172 atoms): 74 to 309 s each on 16 vCPUs (AMD EPYC, Intel Xeon).", "optB88-vdW single point, with a search for lower electronic states, 5 runs (153 to 172 atoms): 58 to 123 s each on 16 vCPUs (AMD EPYC, Intel Xeon).", "HSE06-D3(BJ) single point, with a search for lower electronic states, 5 runs (153 to 172 atoms): 632 to 1,752 s each on 16 vCPUs (AMD EPYC, Intel Xeon).", "rev-vdW-DF2 single points on 4 structures in the DFT code, with a search for lower electronic states (172 atoms): 644 s on 16 vCPUs (Intel Xeon).", "optB88-vdW single points on 4 structures in the DFT code, with a search for lower electronic states (172 atoms): 631 s on 16 vCPUs (Intel Xeon).", "HSE06-D3(BJ) single points on 4 structures in the DFT code, with a search for lower electronic states (172 atoms): 4,544 s on 16 vCPUs (Intel Xeon).", "search for the lowest product with the learned potential PET-MAD and D3(BJ) (172 atoms): 878 s on 32 vCPUs (AMD EPYC).", "r²SCAN+rVV10 search near a path's top in the DFT code, with the learned potential PET-MAD choosing the steps (172 atoms): 2,988 s on 16 vCPUs (Intel Xeon).", "r²SCAN+rVV10 force constants by finite differences in the DFT code, 16 runs (153 to 172 atoms): 370 to 2,964 s each on 16 vCPUs (AMD EPYC, Intel Xeon).", "r²SCAN+rVV10 force constants by finite differences in the DFT code, 2 runs (3 to 19 atoms): 57 to 1,160 s each on 8 vCPUs (AMD EPYC, Intel Xeon)."]}